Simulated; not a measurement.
{"formula": "Ca2MgAl2Si3O12", "space_group": "P1", "property": "spin–orbit splittings at the band edges", "method": {"name": "r²SCAN with spin–orbit coupling", "program": "dft", "known_error": "In our tests on 11 semiconductors with no atom heavier than tellurium, r²SCAN's split-off energies were typically 5% under the measured ones (in Carrier and Wei, arXiv:cond-mat/0403409), while its gaps are usually too narrow, and its spin splittings have had only one test against measurement (Sakano et al., arXiv:1205.3005)."}, "notes": ["The bands, and so the gap, were made self-consistent with spin–orbit coupling, with no atom moved.", "Coordinates of k are in the reciprocal axes of the conventional cell.", "The remaining notes are on the crystal's structure and ground state.", "The gap in r²SCAN is typically 20 to 30% too narrow, by our tests."], "structure": {"cell": {"a": 5.287, "b": 6.507, "c": 6.523, "alpha": 84.25, "beta": 78.28, "gamma": 77.63}, "sites": [["Ca", "1a", 0, 0, 0], ["Ca", "1a", 0.4962, 0.3882, 0.6091], ["Mg", "1a", 0.9878, 0.6062, 0.4006], ["Al", "1a", 0.4906, 0.7883, 0.2228], ["Al", "1a", 0.5245, 0.8859, 0.6958], ["Si", "1a", 0.0259, 0.0805, 0.5061], ["Si", "1a", 0.4719, 0.3141, 0.1176], ["Si", "1a", 0.966, 0.505, 0.9318], ["O", "1a", 0.0525, 0.5889, 0.6972], ["O", "1a", 0.1278, 0.8957, 0.338], ["O", "1a", 0.2364, 0.3334, 0.98], ["O", "1a", 0.2495, 0.0851, 0.6456], ["O", "1a", 0.3882, 0.4986, 0.2795], ["O", "1a", 0.4202, 0.8016, 0.954], ["O", "1a", 0.5587, 0.0734, 0.1989], ["O", "1a", 0.5956, 0.7224, 0.4879], ["O", "1a", 0.7389, 0.3598, 0.9456], ["O", "1a", 0.7718, 0.0322, 0.6831], ["O", "1a", 0.8635, 0.676, 0.1088], ["O", "1a", 0.9261, 0.3086, 0.4015]], "relaxed_in": "r²SCAN", "starting_structure": "a calculated one from the Alexandria database"}, "values": {"r²SCAN_gap_without_the_coupling_eV": 5.86, "r²SCAN_gap_with_the_coupling_eV": 5.86, "valence_top_at": "near k = (0, 0.29, −0.33)", "conduction_bottom_at": "Γ", "valence_spin_splitting_meV": 6, "conduction_spin_splitting_meV": 0, "conduction_spin_splitting_coefficient_α_eV_Å": "under 0.05"}, "ground_state": {"method": "r²SCAN", "program": "dft", "energy_above_hull_meV_per_atom": 15, "magnetic_order": "none"}, "notes_on_the_results": {"notes": ["Without the coupling, neither edge is a threefold level that lies clear of the other bands, so no split-off energy is given.", "Spins at the valence edge: the band's two branches lie 5.6 meV apart. The edge is a valley away from the k-points at which time reversal makes them meet, so it has no linear coefficient.", "Spins at the conduction edge: the band's two branches lie within 1 meV of each other. Near Γ they have no splitting that is linear in k, or one with a coefficient under 0.05 eV Å.", "The remaining notes are on the crystal's structure and ground state.", "Another structure of this formula, one from the Materials Project in space group P-1, lies 10 meV per atom below the crystal."]}, "run_times": {"this_property": ["r²SCAN+SOC single point with band energies (20 atoms, 45 k-points, with a search for the band edges over many further k-points): 53 s on 16 vCPUs (AMD EPYC)."]}}